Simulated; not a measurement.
{"formula": "InWO2", "space_group": "C2/m", "property": "magnetic ordering temperature, exchange couplings and magnons", "method": {"name": "r²SCAN linear response, with a classical Monte Carlo", "program": "The DFT code and UppASD 6.0.2"}, "notes": ["These values belong to the calculated collinear order, which may well not be the real one, and another order would have others.", "The spins are turned slightly, with all the electrons free to relax, and the energy is mapped on E = −Σ J e·e over pairs of unit vectors, so a positive J favours parallel spins.", "The response leaves out the U with which the crystal was relaxed.", "The model leaves out anisotropy, which can hold a collinear order against a small gain.", "The Curie–Weiss temperature is much rougher than an ordering temperature, and can have the wrong sign where couplings compete.", "A coupling's neighbours are the number of such pairs that an atom of its first site has, on average.", "The values leave out spin–orbit coupling.", "The remaining notes are on the crystal's structure and ground state.", "The magnetic orders were compared without spin–orbit coupling, which is strong on W, and can change which is lowest.", "r²SCAN+U can choose the wrong magnetic order, or give one to a crystal that really has none."], "caution": "Some of these results are doubtful; see the notes after them.", "structure": {"cell": {"a": 5.269, "b": 3.319, "c": 6.947, "beta": 103.09}, "sites": [["In", "2a", 0, 0, 0], ["W", "2d", 0, 0.5, 0.5], ["O", "4i", 0.1034, 0, 0.3409]], "relaxed_in": "r²SCAN+U (U = 3 eV on W)", "starting_structure": "a calculated one from the Alexandria database"}, "values": {"neel_temperature_K": null, "mean_field_temperature_K": null, "curie_weiss_temperature_K": -997, "model_keeps_the_order": false, "magnon_bandwidth_meV": null, "mean_spins_with_what_they_induce_μB": {"W": 2.22}, "chief_couplings": [{"pair": "W–W", "distance_Å": 3.11, "neighbours": 4, "spins": "opposed", "J_meV": -49.6}, {"pair": "W–W", "distance_Å": 3.32, "neighbours": 2, "spins": "parallel", "J_meV": -37.6}, {"pair": "W–W", "distance_Å": 5.27, "neighbours": 2, "spins": "parallel", "J_meV": 11.2}, {"pair": "W–W", "distance_Å": 5.63, "neighbours": 4, "spins": "opposed", "J_meV": -2.3}, {"pair": "W–W", "distance_Å": 8.47, "neighbours": 4, "spins": "parallel", "J_meV": 1.8}, {"pair": "W–W", "distance_Å": 8.47, "neighbours": 4, "spins": "opposed", "J_meV": -0.2}]}, "ground_state": {"method": "r²SCAN+U", "program": "dft", "energy_above_hull_meV_per_atom": 268, "magnetic_order": "antiferromagnetic", "kind_of_order_is_decided_in_this_method": null}, "notes_on_the_results": {"notes": ["An oxide or a halide without a gap is often a false metal, whose couplings can be far from the real crystal's.", "In this calculation it is a metal.", "All of one atom's couplings add up to: W +155 meV. In such a sum each counts as positive where it favours this order. The model fades them out between 12 and 24 Å, and each sum is of the faded ones, though the chief couplings are given whole. In the model, parallel spins lie 206 meV per spin above this order, with the structure held.", "Cooled in UppASD, the model ends in a spiral or canted state, 7.6 meV per spin below this order. That gain is 9.0% of the cooled state's energy. In that state the W–W pairs at 3.11 Å that are opposed in this order have a mean cosine of −0.71, and the W–W pairs at 3.32 Å that are parallel in this order have a mean cosine of 0.00.", "In a classical Monte Carlo (UppASD) the cooled state orders at 304 K, against 654 K in mean field. Since that state isn't the collinear order that was calculated, neither of its temperatures is given as a value. Couplings from small turns may not hold so far from the calculated order, so they suggest only that turning some spins would lower it.", "The response is on a k-mesh of 768 points, with a smearing of 0.1 eV.", "A metal's distant couplings converge slowly. In our test on 142 metals of up to 16 atoms, by the force theorem, a k-mesh 1.5 times as fine, with the couplings faded out by 36 Å, changed the mean-field temperature by a median 1%. It changed those stiffnesses and magnon speeds that we would give as values by a median 3%, and one in ten by over 14%, and it reversed the order's stability against small turns in 9 of the metals.", "The model couldn't be checked against the crystal's own energy with parallel spins.", "The remaining notes are on the crystal's structure and ground state.", "Whether the kind of order is decided isn't given, since it didn't pass our checks.", "The crystal's relaxation began in space group R-3m with 4 atoms in the primitive cell, and didn't keep that symmetry.", "The lowest calculated mixture of competing phases rests on the fitted energy of W, with which that metal's compounds are usually off by 0.1 eV for each of its atoms, and seldom by over 0.3. Alloys and other metal-rich compounds of W are left out in r²SCAN+U, and one of them might lower the mixture.", "Against the structure on which the magnetic orders were first compared, the lowest one's relaxation strains the crystal by up to 7.5% and shifts atoms by up to 0.12 Å.", "The crystal comes out as a metal with its U, which suits insulators: a U favours moments, and an order of charges or orbitals that would open a gap can be missed.", "A U works against bonds between atoms of Mo or W, and favours moments in their place: in our tests with r²SCAN, it removed the pairs of MoO₂'s measured structure, and took the real La₂Mo₂O₇ from 9 to 67 meV per atom above the hull. Here such atoms have moments and lie near enough to bond, so those moments, the structure and any gap may be false, and the crystal may seem more stable than it is."]}, "run_times": {"this_property": ["r²SCAN single point (8 atoms, 120 k-points, spin-polarised, light settings): 10 s on 4 vCPUs (AMD EPYC).", "r²SCAN single point with exchange couplings (8 atoms, 768 k-points, spin-polarised): 15 min on 8 vCPUs (Intel Xeon).", "UppASD, classical Heisenberg Monte Carlo temperature scan with the model's ground state (2 spins and 986 couplings per cell, supercells of some thousands of spins): 9.3 min on 2 vCPUs (AMD EPYC).", "Together these used 2.3 vCPU-hours."]}}